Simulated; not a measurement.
{"formula": "TaIr0.75Co2.25", "space_group": "Pm-3m", "property": "random alloy", "of": {"alloy": "Ta(Ir1-xCox)3", "x": 0.75}, "method": {"name": "r²SCAN on a special quasirandom cell of 64 atoms, at 0 K and without the entropy of mixing", "program": "The DFT code, and icet 4.0 for the arrangement", "known_error": "We have no test on such alloys, and in our tests on six alloys of two metals, the mixing energy missed the measured or fitted one by 17 meV per atom on average, and by 48 in Cu–Au."}, "notes": ["In our tests on metals, r²SCAN made strong magnets' moments 14% too large on average, and gave moments to many that have no magnetic order, which can also shift a mixing energy.", "Spin–orbit coupling is left out, though it is strong on Ta, and can change or remove the moments, and with them the order and any gap.", "The distances are means over each shared site's 12 nearest atoms.", "The formation energy is relative to bcc Ta, ferromagnetic fcc Co (lower in r²SCAN than its usual form) and fcc Ir.", "Our list of phases has no other structure of this formula, so none was compared.", "r²SCAN puts the magnetic metals Cr, Fe and Co too low in energy beside many of their compounds, so one that has been made can seem unstable, most of all where that element is among its competing phases. In our tests, the formation energies of CoSb, Co₂P, Zr₂Co, HfCo₂, FeGe, FeSi and Cr₃Si lay about 0.1 to 0.2 eV per atom above measured ones, but those of Pt's alloys with Cr or Fe (CrPt₃, FePt, FePt₃ and Fe₃Pt) lay about as far below."], "structure": {"cell": {"a": 3.713}, "sites": [["Ta", "1a", 0, 0, 0], [{"Ir": 0.25, "Co": 0.75}, "3c", 0, 0.5, 0.5]], "relaxed_in": "r²SCAN", "starting_structure": "one between the relaxed TaIr3 and TaCo3, both begun in the structure of TaIr3, which is a measured one from the Crystallography Open Database"}, "values": {"mixing_energy_meV_per_atom": 11.8, "interaction_parameter_eV_per_shared_site": 0.084, "formation_energy_eV_per_atom": -0.233, "net_spin_moment_μB_per_atom": 0.44, "mean_sizes_of_spin_moments_in_atomic_spheres_μB": {"Ta": 0.25, "Co": 1.05, "Ir": 0.06}, "density_g_per_cm3": 14.85, "volume_Å3_per_atom": 12.8, "volume_above_vegards_law_percent": 2.0, "mean_nearest_neighbour_distances_Å": {"Ta–Ir": 2.66, "Ta–Co": 2.62, "Ir–Ir": 2.7, "Ir–Co": 2.64, "Co–Co": 2.61}}, "ground_state": {"method": "r²SCAN", "program": "dft", "energy_above_hull_meV_per_atom": 39}, "notes_on_the_results": {"notes": ["Among measured and predicted phases the hull is of Co, TaIr (Cmcm) and Ta3Ir (Pm-3n), and lies 27 meV per atom below the end members in this structure, from which the mixing energy is taken.", "The mixing energy takes the end members on their usual meshes, and would be 11.8 meV per atom with them on the cell's own k-points. In our tests on small cells of metals, the k-points left errors of up to 4 meV per atom in the mixing energy.", "The cell's spins were started in the ferromagnetic order that was found for TaCo3. No other start was tried, so a lower state may exist, and a real alloy's spins may be disordered. The mixing energy is taken from each end member's own lowest state, which for TaIr3 has no moments.", "Of its spins, 15 of the 15 on Ta ended against the net moment, and none had turned over.", "The structure is the supercell's average, in TaIr3's symmetry, and the atoms lie up to 0.10 Å from its sites. A learned potential took the relaxation's first steps, and DFT finished it.", "The TaIr on the hull lies 11 meV per atom below a measured form, which is in space group Pmma (COD 1523600)."]}, "run_times": {"this_property": ["r²SCAN single point, 16 runs: from 2 s (4 atoms, 9×9×9 k-mesh, light settings) to 2.8 min (8 atoms, 432 k-points, spin-polarised, light settings) on 4 vCPUs, summing to 9.2 min.", "r²SCAN single point, 2 runs (16 atoms, spin-polarised): 26 s (256 k-points, light settings) and 42 s (1,372 k-points) on 16 vCPUs (AMD EPYC).", "r²SCAN single point (64 atoms, 5×5×5 k-mesh, spin-polarised): 98 min on 32 vCPUs (Intel Xeon).", "r²SCAN relaxation, 3 runs (4 atoms): from 10 s (686 k-points, 5 steps) to 36 s (864 k-points, spin-polarised, 4 steps) on 4 vCPUs, summing to 63 s.", "r²SCAN relaxation, 7 runs (spin-polarised): from 39 s (4 atoms, 4,394 k-points, 5 steps) to 2.7 h (64 atoms, 48 k-points, 5 steps) on 16 vCPUs (AMD EPYC), summing to 2.8 h.", "r²SCAN single point with band energies, 2 runs (4 atoms): 4 s (686 k-points, bands at 140 k-points) and 67 s (5,488 k-points, bands at 176 k-points, spin-polarised) on 4 vCPUs.", "r²SCAN single point with density of states (4 atoms, 2,916 k-points): 6 s on 4 vCPUs (Intel Xeon).", "r²SCAN+SOC single point with density of states (4 atoms, 2,916 k-points): 13 s on 16 vCPUs (Intel Xeon).", "The learned potential PET-OMat, first guess at the structure, which DFT may not use (4 atoms): 6 s on 4 vCPUs (AMD EPYC).", "The learned potential PET-OMat, relaxations of the shaken end members, with the choice of their supercell (64 atoms): 23 s on 4 vCPUs (AMD EPYC).", "icet and the learned potential PET-OMat, search for a special quasirandom structure, and its relaxation to start DFT from (64 atoms): 28 s on 4 vCPUs (AMD EPYC).", "Together these used 98 vCPU-hours.", "Of these, the runs added for a random alloy's supercell used 98 vCPU-hours.", "Its runs, timed or not, include those on its pure end members."]}}